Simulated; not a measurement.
{"formula": "Ba2Au6Si3", "space_group": "P-62m", "property": "Mössbauer parameters", "of": {"nucleus": "197Au"}, "method": {"name": "r²SCAN", "program": "dft", "known_error": "Those of linear gold(I) were 11 to 38% too small, and those of square-planar gold(III) up to 1.9 mm/s off, most of all where the measured one is near zero."}, "notes": ["Spin–orbit coupling is left out, which can move the gradients at and beside Au. In our tests it moved some heavy elements' by next to nothing, and Bi's in Bi₂Se₃ by over half.", "The line was fitted to shifts from −1.47 to +2.45 mm/s, so one outside that range may be further off."], "values": {"sites": {"Au1": {"isomer_shift_mm_per_s": null, "quadrupole_splitting_mm_per_s": -2.27, "Vzz_1e21_V_per_m2": -19.5, "asymmetry": 0.78, "Vzz_axis": "along c"}, "Au2": {"isomer_shift_mm_per_s": null, "quadrupole_splitting_mm_per_s": 3.36, "Vzz_1e21_V_per_m2": 31.4, "asymmetry": 0.23, "Vzz_axis": "along c"}}}, "structure": {"cell": {"a": 7.857, "c": 4.573}, "sites": [["Ba", "2c", "1/3", "2/3", 0], ["Au", "3f", 0.2081, 0, 0], ["Au", "3g", 0.6658, 0, 0.5], ["Si", "3g", 0.3332, 0, 0.5]], "relaxed_in": "r²SCAN", "starting_structure": "a guess, made by putting other elements into a known structure and scaling its cell"}, "ground_state": {"method": "r²SCAN", "program": "dft", "energy_above_hull_meV_per_atom": 76, "magnetic_order": "none"}, "notes_on_the_results": {"notes": ["The parameters are for atoms at rest. Velocities are for the γ ray of 77.3 keV. The splitting has the sign of eQVzz, for the ground level's tabulated quadrupole moment Q of +547 mb (Stone, IAEA, INDC(NDS)-0833, 2021). A site's number counts its element's sites in the structure's order.", "At Au1 the isomer shift comes out as +4.08 mm/s.", "At Au2 the isomer shift comes out as +3.67 mm/s.", "By Löwdin's projections in the DFT code, Au1's d orbitals hold 9.65 electrons, and dxy + dx²−y² − (dxz + dyz)/2 − dz² is +0.09, with z along the axis of Vzz; Au2's d orbitals hold 9.63 electrons, and dxy + dx²−y² − (dxz + dyz)/2 − dz² is −0.08, with z along the axis of Vzz. These counts move charge from anions to cations, so they compare only between sites with like neighbours, and to about 0.03 electron. A positive imbalance makes Vzz more positive, but uneven p orbitals, which aren't counted, often outweigh it.", "The isomer shift is against a source in Pt, from the density at the nucleus by a straight line that is fitted to the measured shifts of 12 sites. It misses those by nearly a fifth of their range, so the shift isn't given as a value."]}, "run_times": {"this_property": ["r²SCAN single point with electric field gradients (11 atoms, 896 k-points): 94 s on 4 vCPUs (Intel Xeon).", "r²SCAN single point with electric field gradients on a coarser k-mesh as a check (11 atoms, 539 k-points): 50 s on 4 vCPUs (Intel Xeon).", "r²SCAN single point (11 atoms, 539 k-points): 51 s on 4 vCPUs (AMD EPYC).", "Together these used 13 vCPU-minutes."]}}